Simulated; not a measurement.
{"formula": "Bi3AsTe3", "space_group": "P2_1/m", "property": "Bader charges", "method": {"name": "r²SCAN+rVV10, with Bader's analysis of the density", "program": "our DFT code", "known_error": "In our tests on over 100 crystals, our DFT code's and VASP's mean charges of an element differed by 0.01 e in the median, and by about 0.3 e at most, in perchlorates, where our DFT code's match a calculation with all the electrons."}, "notes": ["Sites are numbered by element in the order of the structure's list, and are given only where an element's atoms differ by 0.05 e or more.", "A Bader charge is not an oxidation state: in a salt it's usually smaller, and in an alloy it also counts how the atoms share the space.", "Our own script averages the atoms' charges, and gives any maximum of the density on a bond between two like atoms of a non-metal or metalloid to those atoms.", "The values leave out spin–orbit coupling.", "The remaining notes are on the crystal's structure and ground state.", "Without spin–orbit coupling, the gap in r²SCAN+rVV10 of a compound of Pb, Bi or Po can be far wider than the real one, as it is in PbTe and Bi₂Te₃.", "With spin–orbit coupling a gap in r²SCAN+rVV10 is usually too narrow, so it needn't be nearer the real one than the gap without."], "caution": "The crystal's structure or ground state is in some doubt; see the notes after the results.", "structure": {"cell": {"a": 8.811, "b": 4.335, "c": 12.25, "beta": 90.6}, "sites": [["Bi", "2e", 0.0887, 0.25, 0.372], ["Bi", "2e", 0.1245, 0.25, 0.8703], ["Bi", "2e", 0.6139, 0.25, 0.3596], ["As", "2e", 0.1251, 0.25, 0.6265], ["Te", "2e", 0.1377, 0.25, 0.1291], ["Te", "2e", 0.6235, 0.25, 0.1186], ["Te", "2e", 0.6249, 0.25, 0.6332]], "relaxed_in": "r²SCAN+rVV10", "starting_structure": "a calculated one from the Alexandria database"}, "values": {"mean_charges_e": {"Bi": 0.74, "As": -0.7, "Te": -0.51}, "charges_of_unlike_sites_e": {"Bi1": 0.7, "Bi2": 0.77, "Bi3": 0.75, "Te1": -0.52, "Te2": -0.46, "Te3": -0.55}, "mean_basin_volumes_Å3": {"Bi": 27.0, "As": 28.5, "Te": 41.5}}, "ground_state": {"method": "r²SCAN+rVV10", "program": "our DFT code", "energy_above_hull_meV_per_atom": 73, "magnetic_order": "none"}, "notes_on_the_results": {"notes": ["The remaining notes are on the crystal's structure and ground state.", "The crystal's strongest bonds, judged by their lengths, formed layers before its relaxation, and now form a three-dimensional network."]}, "run_times": {"this_property": ["Our DFT code, r²SCAN+rVV10 single point with Bader charges (14 atoms, 84 k-points): 18 s on 16 vCPUs (AMD EPYC)."]}}